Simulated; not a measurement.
{"formula": "PbBi2Ta2O9", "space_group": "Cmcm", "property": "lattice thermal conductivity", "of": {"temperature_K": 300}, "method": {"name": "harmonic phonons by finite displacements in r²SCAN", "program": "Our DFT code for the forces and phonopy 4.13 for the interpolation, with our own scripts for the force constants and sums", "known_error": "In our tests of r²SCAN, 11 of 136 crystals with a measured structure had an imaginary mode, and in 7 crystals whose lowest mode was at 20i to 73i cm⁻¹, VASP's lay within 9 cm⁻¹ of it."}, "notes": ["The vibrations are calculated without spin–orbit coupling, which can shift them with such heavy atoms."], "caution": "The crystal's structure or ground state is in some doubt; see the notes after the results.", "values": {"conductivity_W_per_m_K": null}, "structure": {"cell": {"a": 24.987, "b": 5.56, "c": 5.551}, "sites": [["Pb", "4c", 0, 0.2487, 0.25], ["Bi", "8g", 0.2004, 0.2902, 0.25], ["Ta", "8g", 0.0855, 0.7484, 0.25], ["O", "4c", 0, 0.7938, 0.25], ["O", "8e", 0.0876, 0, 0], ["O", "8e", 0.2493, 0, 0], ["O", "8e", 0.4304, 0, 0], ["O", "8g", 0.1587, 0.6751, 0.25]], "relaxed_in": "r²SCAN", "starting_structure": "a calculated one from the Materials Cloud three-dimensional crystals database, as copied in the data set Massive Atomic Diversity"}, "ground_state": {"method": "r²SCAN", "program": "our DFT code", "energy_above_hull_meV_per_atom": 12, "magnetic_order": "none"}, "notes_on_the_results": {"notes": ["No conductivity was calculated, since the Boltzmann equation needs every phonon to be real.", "There are imaginary modes at 2 of the 6 wavevectors that were calculated. The lowest calculated mode is 45i cm⁻¹ at Γ. It has 56% of its kinetic energy on O, 18% on Bi, 13% on Ta and 12% on Pb, and moves the atoms mostly along c. O moves furthest. So the crystal would distort at 0 K, unless zero-point motion prevents it. Heat can make such a structure stable, which harmonic phonons can't show.", "The remaining notes are on the crystal's structure and ground state.", "Another structure of this formula, one built by analogy with a form of PbBi₂Nb₂O₉, in space group Cmc2_1, lies 6 meV per atom below the crystal.", "Without spin–orbit coupling, a wide gap in r²SCAN of an oxide of Bi is typically within about 10% of the measured edge of absorption."]}, "run_times": {"this_property": ["Our DFT code, r²SCAN single point (28 atoms, 72 k-points): 47 s on 4 vCPUs (AMD EPYC).", "Our DFT code, r²SCAN single point, 111 runs: from 20 s (28 atoms, 72 k-points) to 97 s (56 atoms, 36 k-points) on 16 vCPUs (AMD EPYC), summing to 1.8 h.", "Our DFT code, r²SCAN DFPT permittivity and Born charges with their ground state (28 atoms, 48 k-points, further k-points of its own for the field's response): 59 s on 16 vCPUs (AMD EPYC).", "phonopy, phonon spectrum and thermal properties from given force constants (28 atoms): 6 s on 4 vCPUs (AMD EPYC).", "phonopy, phonon density of states from given force constants (28 atoms): 3 s on 4 vCPUs (AMD EPYC).", "Together these used 29 vCPU-hours."]}}